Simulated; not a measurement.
{"formula": "V2WFe", "space_group": "Pmma", "property": "optical response and colour of a metal", "method": {"name": "r²SCAN", "program": "dft", "known_error": "In our tests on 21 metals, its reflectance near 633 nm missed the measured one by 4 percentage points in the median, but by 19 to 28 in copper, TiN and AuAl₂, and in an earlier test by 38 in VN."}, "notes": ["The spectrum is that of independent particles, without local fields or spin–orbit coupling. The free electrons' damping isn't calculated, but taken as 0.1 eV. The transitions between bands are smeared by 0.1 eV, and their lifetimes, which would smooth peaks and dips, are left out.", "A reflectance is a flat surface's at normal incidence, and the colour is that of its mirror reflection in daylight. They and ε are means over polarisations. The film is free-standing and has that mean ε, and the sunlight is AM1.5G. The sphere is far smaller than the wavelength, and a value for a range is a mean over photon energy. The dip is the lowest clear local minimum from 390 to 750 nm, and its place is only rough.", "These are the figures of the magnetic order that is given, and can change much with that order. The plasma energy and colour can be far off if the moments are false.", "The lowest plasmon is taken as the first energy at which ε₁ rises through zero with an ε₂ under 2, or under 5 if that zero is sharp. The strongest peak of energy loss can lie far higher. Over 8 eV ε₁ often grazes zero, so the plasmon can be many eV wide, and another zero could have counted. Its energy hasn't been tested against measurement.", "The remaining notes are on the crystal's structure and ground state.", "r²SCAN puts the magnetic metals Cr, Fe and Co too low in energy beside many of their compounds, so one that has been made can seem unstable, most of all where that element is among its competing phases.", "r²SCAN can give a metal moments that are too large, or that the real one lacks, and can choose the wrong order."], "structure": {"cell": {"a": 4.242, "b": 3.025, "c": 8.441}, "sites": [["V", "2e", 0.25, 0, 0.1168], ["V", "2e", 0.25, 0, 0.6291], ["W", "2f", 0.25, 0.5, 0.3686], ["Fe", "2f", 0.25, 0.5, 0.879]], "relaxed_in": "r²SCAN", "starting_structure": "a calculated one from the Alexandria database"}, "values": {"unscreened_plasma_energy_of_free_electrons_eV": 4.92, "least_unscreened_plasma_energy_over_polarisations_eV": 4.59, "polarisation_of_plasmon_and_onset": "none, as they are those of the mean ε", "lowest_plasmon_eV": 23.11, "interband_onset_eV": null, "reflectance_percent": {"450 nm": 56, "550 nm": 57, "633 nm": 61, "650 nm": 61}, "permittivity_at_633_nm": {"ε1": -2.3, "ε2": 29}, "dip_in_reflectance": {"wavelength_nm": 410, "reflectance_percent": 55}, "interband_ε2": {"0.5 eV": 58, "0.75 eV": 55, "1 eV": 52, "1.25 eV": 43, "1.5 eV": 37, "2 eV": 28, "3 eV": 22, "5 eV": 13}, "plasmonic_quality_−ε1/ε2_at_633_nm": 0.08, "colour_CIELAB": {"L*": 81, "a*": 2, "b*": 2, "C*": 3}, "sunlight_absorbed_by_an_opaque_piece_percent": 37, "daylight_through_a_10_nm_film_percent": 17, "width_of_hyperbolic_range_eV": 0.0, "absorption_of_a_small_sphere_in_water_um2_per_um3": {"400 to 700 nm": 11, "700 to 1350 nm": 3.6}, "mean_interband_ε2_from_800_to_2500_nm": 49}, "ground_state": {"method": "r²SCAN", "program": "dft", "energy_above_hull_meV_per_atom": 65, "magnetic_order": "ferrimagnetic"}, "notes_on_the_results": {"notes": ["The free electrons' plasma energy is 4.92 eV (5.1 along a, 5.1 along b and 4.6 along c). The mean ε₁ first rises through zero at 2.34 eV, but with an ε₂ of 24 that is too damped to count as a plasmon. The lowest zero that is sharp, or has little loss, is the plasmon at 23.11 eV.", "The mean ε₂ of the transitions between bands is already over 1 at 0.3 eV, the lowest energy that is looked at, so no onset is given. A clear window, in which it stays under 1 just above the plasmon, is looked for only where the plasmon lies under 5 eV.", "At 633 nm, by axis, ε is −4.4 + 27i along a, −3.0 + 30i along b and 0.36 + 29i along c. Depending on the polarisation, it reflects 61% along a, 62% along b and 59% along c, a contrast of 3 points.", "The absorption of a small sphere of it in water has no strong, clear peak between 0.5 and 5 eV, but rises to 36 μm² per μm³ by 5 eV. The sphere's plasmon needs ε₁ near −3.5 and a small ε₂.", "From 1.86 eV to 3.32 eV, ε₁ is negative for one polarisation and positive for another, and that is the widest of several such stretches. But to count as hyperbolic it has to be larger in size than ε₂ in both, and no such range is 0.05 eV wide. Within that stretch it comes nearest at 2.86 eV, where ε is 2.4 + 21i along a, −2.3 + 21i along b and −0.23 + 24i along c."]}, "run_times": {"this_property": ["r²SCAN single point with independent-particle optics (8 atoms, 768 k-points, 135 bands, k·p interpolation between the k-points, spin-polarised): 2.0 min on 16 vCPUs (Intel Xeon)."]}}